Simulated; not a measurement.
{"fragment": "Si", "formula": "Si", "face": "Rh(111)", "about": "Part of a network of reactions for the thermal atomic layer deposition of Rh on itself. The slab was cut from the crystal at rev-vdW-DF2's lattice (a = 3.811 Å), and is 6.6 Å thick, with its lowest 50% of atoms held. In rev-vdW-DF2's tests of this slab with Cl, CO and an adatom, a finer k-mesh than the energies' moved an energy of adsorption by up to 0.01 eV (0.6%), a wider cell (where the site was the same) by 0.04 eV (2.1%), and more held layers by 0.06 eV (3.0%), where the percentages are of those energies' mean size. The clean slab has no moment in rev-vdW-DF2, but r²SCAN+rVV10 has a magnetic state that is 3 meV an atom lower, which isn't used.", "method": "Plane-wave PAW DFT. rev-vdW-DF2 made the structures and vibrations, from starts that learned potentials proposed, and r²SCAN+rVV10, optB88-vdW and RPBE are single points on those structures. optB88-vdW is close kin to rev-vdW-DF2, so their agreement shows little, and RPBE has no dispersion, so it binds large fragments too weakly. A star marks what is adsorbed. Each fragment is alone in its cell on a clean face, where a film that grows is crowded and rough. Energies are electronic, with no zero-point energy unless they say so. The slab is Rh64, with its lowest 32 atoms held, in a cell of 1.01 nm² by 22.5 Å, with a dipole correction. Its k-mesh is 2×2 shifted for structures and 3×3 shifted for energies, which are extrapolated from a Gaussian smearing of 0.2 eV. Each energy had a search for lower electronic states. rev-vdW-DF2's also tested for a magnet, and the other methods have spin only where it found one. Free molecules and solids were relaxed in rev-vdW-DF2 too, in cells and meshes of their own, and each method has one cutoff for them and the slab. Atoms count as bonded within 1.22 times the sum of their covalent radii plus 0.1 Å, and hollows of different stacking aren't told apart. Wavenumbers are with the slab held still, so by the reduced mass the stretch of a bond to one of its atoms is too low, by up to about half where that atom is much the lighter.", "search": "The learned potential PET-MAD relaxed 32 starts, which were made by docking it at random sites. Another learned potential relaxed 48 more starts. DFT relaxed 2 of the proposed structures.", "known_errors": ["Against 9 binding energies of H, O and small molecules on Ru, Rh and Ir, derived from measurements, the mean absolute error was 0.33 eV (29% of the mean size) in rev-vdW-DF2, 0.49 (43%) in r²SCAN+rVV10, 0.33 (29%) in optB88-vdW and 0.29 (25%) in RPBE. In rev-vdW-DF2, all of them were too strong. RPBE's error is mostly that of NH₃ and two alkanes, which it binds too weakly or not at all. In rev-vdW-DF2, 7 differences between them of over 0.2 eV (0.61 on average) were 25% off, and 100% had the right sign. So rev-vdW-DF2 missed our pass mark (0.2 eV and 25%, with differences under 50% off and 85% right in sign). Trends between faces are barely tested. No measured case had a halogen, a precursor or a large ligand, or was on Mo or a compound.", "No measured case had B, Si, P, a bare cluster or a C–C scission, and the error in an energy of formation grows with each atom.", "A random 75 early fragments were searched again, about three times as hard and from another seed. In rev-vdW-DF2 that found a state over 0.1 eV lower (3% of a mean formation energy) in 6 of them, by at most 0.8 eV. The larger ones among them had had about 50 to 65 starts on PET-MAD, where later ones have 112."], "formation_energy_eV": {"reaction": "SiH4(g) → Si* + 2 H2(g)", "rev-vdW-DF2": -1.49, "r²SCAN+rVV10": -1.54, "optB88-vdW": -1.37, "RPBE": -1.06, "range": "0.48 eV, 35% of their mean size (0.17 eV without RPBE)", "signs": "agree"}, "in_rev-vdW-DF2": {"bonded": "Si to 3 Rh", "bonds_to_the_slab_Å": {"Si1–Rh(s)": [2.31, 2.31, 2.31]}, "bader_charge_e": 0.81, "work_function_eV": {"clean": 5.43, "with_it": 5.3}, "d_band_centre_of_the_bonded_atoms_when_clean_eV": -1.77, "largest_move_of_a_slab_atom_Å": 0.11, "wavenumbers_cm-1": "209 211 332", "poses_and_their_eV_above_it_on_the_structures_mesh": [["Si to 3 Rh", 0.0], ["Si to 3 Rh", 0.1]], "structure_Å": "Si1 0.00 0.00 1.68; Rh(s) -1.43 -0.82 0.06; Rh(s) 1.42 -0.82 0.06; Rh(s) -0.01 1.65 0.06"}, "run_times": ["a search for a fragment's poses with the learned potential PET-MAD (65 atoms): 36 s on 16 vCPUs (AMD EPYC).", "relaxations with a learned potential, and not DFT (65 atoms): 4 s on one shared H100.", "rev-vdW-DF2 relaxation of a slab, 3 runs (64 to 65 atoms): 27 to 43 s each on 16 vCPUs (AMD EPYC).", "rev-vdW-DF2 single point on a slab, with a search for lower electronic states, 3 runs (64 to 65 atoms): 21 to 254 s each on 16 vCPUs (AMD EPYC).", "r²SCAN+rVV10 single point on a slab, with a search for lower electronic states, 2 runs (64 to 65 atoms): 103 to 105 s each on 16 vCPUs (AMD EPYC).", "optB88-vdW single point on a slab, with a search for lower electronic states, 2 runs (64 to 65 atoms): 43 to 54 s each on 16 vCPUs (AMD EPYC).", "RPBE single point on a slab, with a search for lower electronic states, 2 runs (64 to 65 atoms): 24 to 26 s each on 16 vCPUs (AMD EPYC).", "rev-vdW-DF2 force constants of an adsorbate by finite differences in the DFT code (65 atoms): 60 s on 16 vCPUs (AMD EPYC)."]}